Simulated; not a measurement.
{"formula": "CsIn2Sn2Br7", "space_group": "Imm2", "property": "effective masses", "method": {"name": "r²SCAN+rVV10 without spin–orbit coupling or phonons, as the bare bands' conductivity masses, averaged over each edge's carriers at 300 K", "program": "The DFT code and BoltzTraP2 26.3.1", "known_error": "In our tests against HSE06 with spin–orbit coupling, r²SCAN's mean masses were 8% off for the electrons of 12 semiconductors and 13% off for the holes of nine, which were mostly too light."}, "notes": ["A carrier's mass is the harmonic mean over directions.", "The distance to the next band is the least at one k-point, among the states within 0.1 eV of the edge.", "Spin–orbit coupling on its heavy atoms can change the masses markedly.", "Values are capped at 50 mₑ. A heavier mass is only rough, and the interpolation's noise can make it far too light.", "Coordinates of k are in the reciprocal axes of the conventional cell.", "The remaining notes are on the crystal's structure and ground state.", "The gap of a halide in r²SCAN+rVV10 is typically 25 to 35% too narrow, by our tests.", "With spin–orbit coupling a gap in r²SCAN+rVV10 is usually too narrow, so it needn't be nearer the real one than the gap without."], "structure": {"cell": {"a": 5.872, "b": 23.7, "c": 6.356}, "sites": [["Cs", "2a", 0, 0, 0], ["In", "4d", 0, 0.2842, 0.402], ["Sn", "4d", 0, 0.3825, 0.0128], ["Br", "2b", 0, 0.5, 0.1102], ["Br", "4d", 0, 0.1179, 0.5153], ["Br", "4d", 0, 0.2598, 0.8629], ["Br", "4d", 0, 0.4087, 0.6003]], "relaxed_in": "r²SCAN+rVV10", "starting_structure": "a calculated one from the Alexandria database"}, "values": {"electron_mass_mₑ": 0.67, "electron_masses_by_direction_mₑ": {"along a": 0.32, "along c": 1.2, "along b": 1.8}, "electron_density_of_states_mass_mₑ": 1.1, "effective_density_of_conduction_states_at_300_K_per_cm3": 3.1e+19, "conduction_bottom_at": "zone-boundary point k = (0.5, 0.5, 0.5)", "distance_to_the_next_conduction_band_eV": 0.08, "hole_mass_mₑ": 0.5, "hole_masses_by_direction_mₑ": {"along a": 0.19, "along c": 1.3, "along b": "over 50"}, "hole_density_of_states_mass_mₑ": 1.5, "effective_density_of_valence_states_at_300_K_per_cm3": 4.5e+19, "valence_top_at": "zone-boundary point k = (0.5, 0.5, 0.5)", "distance_to_the_next_valence_band_eV": 0.21}, "ground_state": {"method": "r²SCAN+rVV10", "program": "dft", "energy_above_hull_meV_per_atom": 75, "magnetic_order": "none"}, "notes_on_the_results": {"notes": ["Holes, whose edge lies at the zone-boundary point k = (0.5, 0.5, 0.5): 0.19 mₑ along a, 1.33 along c and 300 along b, with a harmonic mean of 0.50. Their density-of-states mass, with all bands and valleys, is 1.47 mₑ. At the edge's own wavevector, the next band lies 0.24 eV lower. Among the states within 0.1 eV of the edge, that vertical distance falls to about 0.21 eV."]}, "run_times": {"this_property": ["r²SCAN+rVV10 single point with band energies, 6 runs (12 atoms, 25 k-points): from 11 s (bands at 32 k-points) to 50 s (bands at 320 k-points) on 16 vCPUs (Intel Xeon), summing to 3.2 min.", "r²SCAN+rVV10 single point with band energies (12 atoms, 25 k-points, bands at 1 k-point): 15 s on 4 vCPUs (Intel Xeon).", "BoltzTraP2, band interpolation and Boltzmann transport (12 atoms, 6 bands, 660 irreducible k-points): 18 s on 4 vCPUs (AMD EPYC).", "Together these used 54 vCPU-minutes."]}}